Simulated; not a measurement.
{"formula": "Li4AlOsO6", "space_group": "C2", "property": "orbital make-up of the electronic states", "method": {"name": "r²SCAN, with Löwdin's projections of the states", "program": "our DFT code", "known_error": "In our tests on 61 crystals, our DFT code and VASP agreed within 0.05 eV on a centre and 1 point on a share nine times in ten, but another choice of orbitals often changes a share by 10 to 60% of itself, and typically moves a centre by 0.1 eV, or by 0.3 for an early metal's d and 0.7 for a metal's p."}, "notes": ["Our DFT code projects the states on free atoms' orbitals, made orthogonal by Löwdin's method, and our own script averages over energy, so counts and shares are approximate.", "A shell's centre is the mean energy of the middle 80% of its filled states, over all its element's atoms, and its marks are the means around their 10% and 90% points. Its count includes its share of the bonds, so a formally empty shell has one too.", "What a shell has below the lowest energy that is counted, as in the 2s bands of N, O and F, is left out, so its count can be short.", "Energies are from the valence-band top, and states are counted down to −12 eV. A shell may have gaps between its marks, so its centre is a mean and needn't be a level. Weight in a distant band can pull a mark far out, and the centre too.", "The shares of the highest filled and the lowest empty state are means over any states that are degenerate with them. Those within 0.3 eV can differ, since a flatter band nearby can outweigh that state.", "The rest of the states lies in shells that aren't named, such as most elements' outer s, or in no orbital, as between the atoms. Most metals' empty p shells aren't projected on, so their neighbours' counts and shares take in part of that weight.", "These states are calculated without spin–orbit coupling, which would split Os 5d.", "The remaining notes are on the crystal's structure and ground state.", "A non-collinear magnetic order, of which none was calculated, may be lower.", "With spin–orbit coupling a gap in r²SCAN is usually too narrow, so it needn't be nearer the real one than the gap without.", "The magnetic orders were compared without spin–orbit coupling, which is strong on Os, and can change which is lowest.", "r²SCAN can choose the wrong magnetic order, or give one to a crystal that really has none."], "caution": "The crystal's structure or ground state is in some doubt; see the notes after the results.", "values": {"filled_shells": {"Al 3p": {"electrons_per_atom": 0.6, "centre_eV": -5.26, "lower_mark_eV": -6.8, "upper_mark_eV": -2.6}, "Os 5d": {"electrons_per_atom": 5.3, "centre_eV": -4.41, "lower_mark_eV": -7.0, "upper_mark_eV": -0.2}, "O 2p": {"electrons_per_atom": 5.1, "centre_eV": -3.71, "lower_mark_eV": -6.4, "upper_mark_eV": -1.8}}, "shares_within_0.3_eV_of_the_valence_band_top_percent": {"O 2p": 49, "Os 5d": 47, "Al 3p": 1, "the rest": 3}, "shares_within_0.3_eV_of_the_conduction_band_bottom_percent": {"Os 5d": 67, "O 2p": 29, "the rest": 3}, "shares_of_the_highest_filled_state_percent": {"O 2p": 52, "Os 5d": 45, "the rest": 2}, "shares_of_the_lowest_empty_state_percent": {"Os 5d": 68, "O 2p": 27, "the rest": 5}}, "structure": {"cell": {"a": 5.018, "b": 8.679, "c": 5.044, "beta": 109.59}, "sites": [["Li", "2a", 0, 0, 0], ["Li", "2a", 0, 0.3189, 0], ["Li", "2a", 0, 0.6651, 0], ["Li", "2b", 0, 0.1599, 0.5], ["Al", "2b", 0, 0.8273, 0.5], ["Os", "2b", 0, 0.493, 0.5], ["O", "4c", 0.221, 0.6644, 0.7283], ["O", "4c", 0.2406, 0.8356, 0.2751], ["O", "4c", 0.2476, 0.9806, 0.7255]], "relaxed_in": "r²SCAN", "starting_structure": "a calculated one from the Open Quantum Materials Database"}, "ground_state": {"method": "r²SCAN", "program": "our DFT code", "energy_above_hull_meV_per_atom": 1, "magnetic_order": "antiferromagnetic"}, "notes_on_the_results": {"notes": ["The remaining notes are on the crystal's structure and ground state.", "Without a U, the gap in r²SCAN of a compound with moments on an open d shell can be several times too narrow."]}, "run_times": {"this_property": ["Our DFT code, r²SCAN single point with density of states (24 atoms, 90 k-points, 924-point k-mesh for the density of states, spin-polarised): 59 s on 16 vCPUs (AMD EPYC)."]}}